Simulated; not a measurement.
{"formula": "MoO3", "space_group": "Pnma", "property": "the gap and the moments in a hybrid functional", "method": {"name": "a hybrid functional, starting from the crystal as relaxed in r²SCAN+rVV10", "program": "dft", "settings": {"hybrid": "r2SCAN0"}, "run_in": "r²SCAN0", "as_run": ["The DFT code calculated the crystal as relaxed in r²SCAN+rVV10, with no atom moved, in r²SCAN0, which has 25% exact exchange at every range, with the rest of exchange and correlation from r²SCAN."], "in_general": "Bands and any moments are made self-consistent in the hybrid from the ground state's magnetic order, with atoms held and without spin–orbit coupling. The less a crystal screens, the more exact exchange it needs. In our tests against 125 nonmagnetic solids' measured gaps, HSE06 was mostly nearer where PBE0 gave under 5 eV, which averaged 0.5 too wide. PBE0 was nearer above. Beyond 6.5 eV both fell short. The DFT code gives the levels and the moments, and our own scripts find the band edges among them."}, "notes": ["The DFT code calculated the crystal as relaxed in r²SCAN+rVV10, with no atom moved, in r²SCAN0, which has 25% exact exchange at every range, with the rest of exchange and correlation from r²SCAN."], "values": {"band_gap_by_r²SCAN0_in_eV": 4.28}, "structure": {"cell": {"a": 13.766, "b": 3.677, "c": 3.907}, "sites": [["Mo", "4c", 0.105, 0.25, 0.0779], ["O", "4c", 0.0889, 0.25, 0.5205], ["O", "4c", 0.2256, 0.25, 0.0345], ["O", "4c", 0.4338, 0.25, 0.4999]], "relaxed_in": "r²SCAN+rVV10", "starting_structure": "a measured one from the Crystallography Open Database"}, "notes_on_the_results": {"notes": ["Band gap (r²SCAN0): 4.28 eV, indirect, from the zone-boundary point k = (0, 0.5, 0.5) to Γ. The least direct gap is 5.25 eV, at Γ. r²SCAN+rVV10's own gap is 2.32 eV, and its least direct gap is 3.19 eV. Here k is in the reciprocal axes of the conventional cell."]}, "run_times": {"this_calculation": ["r²SCAN0 single point with band energies (16 atoms, 50 k-points, bands at 5 k-points): 2.1 min on 16 vCPUs (AMD EPYC)."]}}